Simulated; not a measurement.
{"material": "amorphous Al₆₃Si₃₇ oxynitride with 11% N", "nominal_atomic_percent": {"Al": 24.26, "N": 6.76, "O": 54.73, "Si": 14.25}, "how_its_cells_were_made": "The learned potential PET-MAD-S 1.6 cooled 6 melts of about 103 atoms (starting temperature 3700 to 4100 K) at 81 to 91 K/ps, with its pressure corrected to DFT's, to 45% of their starting temperature, and then to 300 K in a few ps. VASP, in r²SCAN+rVV10 without spin, then relaxed each glass's atoms and volume at 0 K. Springs kept the hot anions from pairing. So fast a quench leaves more disorder than a real glass has, and the composition may really crystallise or unmix.", "cell": "Number 1 of 6. One cell's values scatter about the glass's.", "atoms_in_the_cell": {"Al": 25, "N": 7, "O": 55, "Si": 14}, "structure": {"method": "A learned potential's quench, last relaxed in r²SCAN+rVV10 by our DFT code.", "cubic_cell_side_angstrom": 10.52, "positions_angstrom": {"Al": [[6.56, 10.08, 5.62], [7.67, 5.12, 1.96], [4.39, 6.18, 6.19], [3.93, 0.65, 6.67], [10.31, 6.29, 0.32], [4.46, 3.53, 8.35], [1.72, 2.17, 7.72], [8.93, 7.6, 2.69], [0.08, 3.36, 4.98], [0.03, 3.41, 10.11], [2.3, 3.29, 3.38], [6.47, 1.32, 1.35], [0.79, 0.49, 6.01], [3.39, 9.99, 4.32], [6.74, 4.34, 7.14], [6.32, 9.17, 2.73], [2.89, 7.51, 0.46], [9.7, 7.14, 8.04], [3.49, 2.38, 0.56], [1.03, 9.25, 1.33], [6.69, 7.46, 7.1], [4.05, 9.97, 0.81], [1.99, 5.99, 5.04], [8.54, 9.93, 8.05], [2.61, 4.83, 0.38]], "N": [[8.3, 6.55, 4.06], [2.24, 8.38, 8.21], [5.97, 10.07, 1.05], [3.71, 6.15, 4.42], [6.97, 5.0, 0.26], [6.52, 1.57, 3.27], [0.45, 7.03, 5.02]], "O": [[6.05, 5.69, 3.01], [8.96, 6.74, 9.62], [7.36, 2.15, 0.21], [0.73, 9.88, 10.2], [0.65, 2.47, 3.43], [4.9, 4.7, 7.1], [2.27, 8.7, 4.14], [10.45, 8.46, 2.81], [8.06, 9.86, 9.71], [3.82, 2.66, 4.0], [6.76, 1.2, 6.21], [1.27, 0.37, 7.79], [4.34, 10.21, 8.04], [6.85, 4.54, 5.37], [7.16, 9.38, 4.19], [0.75, 2.26, 6.22], [6.62, 7.71, 10.07], [8.12, 3.27, 7.21], [4.8, 10.13, 5.45], [9.13, 0.77, 7.15], [0.96, 0.21, 2.27], [0.55, 6.2, 8.31], [2.65, 6.07, 6.81], [9.11, 6.19, 1.62], [2.83, 6.19, 9.61], [8.95, 3.84, 9.59], [8.85, 2.26, 4.92], [1.02, 7.5, 0.58], [8.99, 1.21, 2.6], [5.02, 8.01, 2.78], [6.96, 5.99, 8.16], [0.79, 4.87, 0.33], [10.07, 8.89, 8.08], [4.82, 7.6, 7.54], [3.53, 2.23, 7.48], [2.6, 3.5, 1.65], [6.03, 6.88, 5.57], [2.78, 8.95, 1.49], [4.12, 8.54, 10.04], [9.74, 4.73, 5.57], [7.8, 8.55, 1.7], [3.55, 6.15, 1.55], [8.7, 6.93, 6.64], [8.18, 3.72, 2.82], [1.59, 4.36, 4.56], [1.24, 3.16, 8.95], [7.23, 9.14, 7.09], [3.71, 3.73, 9.93], [0.01, 9.77, 5.15], [3.34, 0.8, 0.02], [6.22, 3.41, 8.75], [2.53, 0.46, 5.55], [0.06, 2.22, 0.81], [4.94, 2.28, 1.56], [4.15, 0.28, 2.94]], "Si": [[4.85, 1.78, 3.16], [2.06, 6.66, 8.22], [6.83, 5.87, 4.52], [8.05, 2.24, 3.44], [8.19, 1.91, 6.44], [7.14, 9.09, 0.25], [3.96, 8.72, 8.42], [7.33, 6.28, 9.76], [7.41, 3.53, 9.94], [4.45, 6.51, 2.97], [1.01, 9.53, 8.69], [9.48, 6.27, 5.29], [0.68, 8.56, 4.31], [0.04, 1.49, 2.2]]}}, "density": {"method": "The volume that VASP's r²SCAN+rVV10 gave after the learned potential's quench.", "known_error": "It was 4% from the measured density (root mean square) in 45 oxide glasses and dense films.", "g_per_cm3": 2.92}, "thermal_conductivity": {"method": "Calculated by the harmonic theory of Allen and Feldman, in r²SCAN+rVV10 without spin, by our plane-wave PAW DFT code. That relaxed the cell's atoms again at its volume, to 0.003 eV/Å, and found its force constants by perturbation theory, at 500 eV and Γ. They were interpolated to 4×4×4 wavevectors, with the long-ranged forces of the Born charges. A mode's diffusivity sums its couplings to the others by the heat flux, and we gave that sum's delta function a Gaussian's standard deviation of 1.6 meV, which is four spacings of the lower half of the modes. The modes have Bose–Einstein statistics, and the structure is frozen at every temperature. Anharmonicity, the long free paths of sound waves, any electrons' heat and a film's interfaces are left out.", "known_error": "It usually reads low, and it failed its check on films. For about 55 bulk oxide glasses at room temperature, it gave a median 0.8 of the measured value, and 0.65 to 1.1 for eight in ten. About a quarter of those were measured as diffusivities, which we multiplied by our own heat capacities. For 19 oxide and nitride films the median was 0.8 too, but that range was 0.5 to 1.6, and it predicted the changes between one laboratory's films no better than assuming none. In–Zn and In–Ga–Zn oxides read 0.45 to 0.75, and no oxide of Hf or Zr could be checked. Other temperatures are nearly unchecked, and the cold values can be much lower still, as Si₃N₄'s was at 100 K.", "at_300_k_w_per_m_k": 1.26, "along_x_y_and_z_at_300_k_w_per_m_k": [1.27, 1.18, 1.32], "by_temperature_w_per_m_k": {"100 K": 0.515, "150 K": 0.788, "200 K": 0.993, "250 K": 1.14, "300 K": 1.26, "400 K": 1.4, "500 K": 1.49, "600 K": 1.54}}, "dielectric_response": {"method": "Perturbation theory in r²SCAN+rVV10 by our DFT code, on a shifted 2×2×2 mesh, with the ions' part from the harmonic modes at Γ. One soft mode can dominate that part in a cell.", "known_error": "These weren't themselves checked against measurements. In 356 oxide cells both constants were a median 2% above those of a method in VASP, whose static constant erred by about 25% against measured oxides. That one was 1.6 to 1.8 times too high for five of nine films with much La or Zr, and only 0.4 to 0.6 of the four highest measured constants, those of Nb₂O₅, SrTa₂O₆, LaLuO₃ and a bismuth borate.", "electronic_dielectric_constant": 2.78, "static_dielectric_constant": 7.91, "mean_born_charges_e": {"Al": 2.78, "N": -2.09, "O": -1.8, "Si": 3.14}}, "run_times": ["r²SCAN+rVV10 relaxation, perturbation theory with a field and Allen–Feldman sums in our DFT code (101 atoms): 330 s on 16 vCPUs (AMD EPYC)."]}